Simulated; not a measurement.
{"formula": "Ag0.733Cu0.267GaO2", "space_group": "R-3m", "property": "random alloy", "of": {"alloy": "Ag1-xCuxGaO2", "x": 0.267}, "method": {"name": "r²SCAN on a special quasirandom cell of 120 atoms, at 0 K and without the entropy of mixing; the gap is HSE06's without spin–orbit coupling, self-consistent on one k-point, plus what a dense mesh adds in the end members, and with degenerate band edges averaged", "program": "The DFT code, and icet 4.0 for the arrangement", "known_error": "In our tests on 80 compounds of Cu or Ag, HSE06 missed the measured gap by 0.35 eV on average, and was usually too narrow; in 15 alloys, mostly of tetrahedral semiconductors, its bowing was 0.2 eV off on average."}, "notes": ["The distances are means over each shared site's 2 nearest atoms.", "The formation energy is relative to fcc Ag, fcc Cu, α-Ga and O₂ molecules.", "r²SCAN binds monovalent Cu in oxides too weakly against divalent Cu and the metal, by about 0.1 eV for each Cu atom in our test against measurement. So it makes Cu₂O unstable against CuO and Cu, though the real one is stable.", "Coordinates of k are in the reciprocal axes of the conventional cell."], "values": {"band_gap_eV": 2.04, "band_gap_with_spin_orbit_eV": 2.03, "gap_type": "indirect", "valence_top_at": "zone-boundary point k = (0, 0.5, 1)", "conduction_bottom_at": "Γ", "least_direct_gap_at_the_points_calculated_eV": 4.31, "bowing_at_this_x_eV": 0.54, "end_members_gaps_in_this_structure_eV": {"AgGaO2": 2.02, "CuGaO2": 2.45}, "mixing_energy_meV_per_atom": 10.3, "interaction_parameter_eV_per_shared_site": 0.21, "formation_energy_eV_per_atom": -1.436, "density_g_per_cm3": 7.03, "volume_Å3_per_atom": 11.67, "volume_above_vegards_law_percent": 0.0, "mean_nearest_neighbour_distances_Å": {"Ag–O": 2.08, "Cu–O": 1.91}}, "structure": {"cell": {"a": 2.978, "c": 18.245}, "sites": [[{"Ag": 0.733, "Cu": 0.267}, "3a", 0, 0, 0], ["Ga", "3b", 0, 0, 0.5], ["O", "6c", 0, 0, 0.1115]], "relaxed_in": "r²SCAN", "starting_structure": "one between the relaxed AgGaO2 and CuGaO2, both begun in the structure of AgGaO2, which is a calculated one from the Open Quantum Materials Database"}, "ground_state": {"method": "r²SCAN", "program": "dft", "energy_above_hull_meV_per_atom": 27}, "notes_on_the_results": {"notes": ["Among measured and predicted phases the hull is of AgGaO2 (P6_3/mmc), Ga2O3 (C2/m), CuO (C2/c) and Ag, and lies 17 meV per atom below the end members in this structure, from which the mixing energy is taken.", "The structure is the supercell's average, in AgGaO2's symmetry, and the atoms lie up to 0.17 Å from its sites. A learned potential took the relaxation's first steps, and DFT finished it."]}, "run_times": {"this_property": ["r²SCAN single point, 6 runs: from 3 s (4 atoms, 200 k-points, light settings) to 6 s (4 atoms, 240 k-points) on 4 vCPUs, summing to 28 s.", "r²SCAN relaxation (4 atoms, 256 k-points, 6 steps): 5 s on 4 vCPUs (Intel Xeon 6975P-C).", "r²SCAN single point with band energies, 2 runs (4 atoms, 256 k-points): 6 s (bands at 150 k-points) and 6 s (bands at 21 k-points) on 4 vCPUs (AMD EPYC).", "The learned potential PET-MAD, first guess at the structure, which DFT may not use (4 atoms): 11 s on 4 vCPUs (AMD EPYC).", "r²SCAN single point, 3 runs (4 atoms): from 3 s (240 k-points) to 4 s (1,323 k-points) on 4 vCPUs (AMD EPYC), summing to 11 s.", "r²SCAN relaxation (4 atoms, 256 k-points, 5 steps): 5 s on 4 vCPUs (AMD EPYC).", "r²SCAN relaxation (120 atoms, 2×2×2 k-mesh, 4 steps): 48 s on 16 vCPUs (AMD EPYC).", "r²SCAN single point with band energies, 4 runs (4 atoms): from 2 s (30 k-points, bands at 4 k-points) to 3 s (256 k-points, bands at 25 k-points) on 4 vCPUs (AMD EPYC), summing to 10 s.", "r²SCAN single point with band energies (120 atoms, 1 k-point, bands at 16 k-points): 2.3 min on 16 vCPUs (Intel Xeon).", "The learned potential PET-MAD, relaxations of the shaken end members, with the choice of their supercell (120 atoms): 56 s on 4 vCPUs (AMD EPYC).", "HSE06 single point with band energies, 4 runs (4 atoms, bands at 4 k-points): from 6 s to 12 s (both of those: 30 k-points) on 16 vCPUs, summing to 39 s.", "icet and the learned potential PET-MAD, search for a special quasirandom structure, and its relaxation to start DFT from (120 atoms): 47 s on 4 vCPUs (AMD EPYC).", "r²SCAN+SOC single point with band energies, 2 runs (4 atoms, 30 k-points, bands at 4 k-points): 3 s each on 4 vCPUs (AMD EPYC).", "HSE06 single point with unfolded bands (120 atoms, 1 k-point, bands at 4 k-points): 80 min on 16 vCPUs (Intel Xeon).", "Together these used 22 vCPU-hours.", "Its runs, timed or not, include those on its pure end members."]}}